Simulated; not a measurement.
{"material": "amorphous In₅₁Sn₃₂Ga₁₇ oxide", "family": "amorphous oxide semiconductors", "design": {"base": "In", "second": "Sn", "second_percent": 32, "third": "Ga", "third_percent": 17, "fourth": null, "fourth_percent": 0}, "nominal_atomic_percent": {"Ga": 6.39, "In": 19.17, "O": 62.41, "Sn": 12.03}, "method": "One cell of this glass, which learned potentials quenched from the melt and DFT then relaxed. One cell's values scatter about the glass's. Springs kept the hot anions from pairing. So fast a quench leaves more disorder than a real glass has, and the composition may really crystallise or unmix. VASP then calculated the cells in r²SCAN+rVV10 at one k-point, without spin. A cell counts as relaxed if no force is over 0.15 eV/Å. A learned potential proposes how the ions follow a strain or a field, and directions in which it slides are pinned. That can leave one cell's modulus a fifth too high. The moduli are Voigt's averages, an upper bound. Neighbours are counted within 1.32 times the cation's usual distance to its three nearest anions, and their means are over the cations. The mean bond length averages each kind of bond's median. The formation energy is from the elements' crystals and molecules, whose runs had their own cutoff and k-meshes, with no correction. The electrons' responses are plain r²SCAN's. The spectrum is of independent electrons on a finer mesh, with the empty bands raised by HSE06's shift. Tauc's line is fitted where α is 30,000 to 200,000 per cm, and no gap is given where it ends well below the cells' lowest transitions. The index is at 633 nm, from ε∞ in a finite field, with that spectrum's dispersion.", "check_against_measurements": {"summary": "Against measurements on dense films and bulk glasses of oxides and oxynitrides, this method's mean error, and its root-mean-square error in a change, were: density 1% low and 5% (45 cases); Young's modulus 18% low and 21% (29 cases); index 1% high and 3% (34 cases); dielectric constant κ 3% low and 37% (76 cases); Tauc gap 13% low and 23% (31 cases, and 1 with no value). Over amorphous materials of all sorts, they were 1% high and 2% for 50 bond lengths, and 1% high and 13% for 53 coordination numbers. No formation energy or thermal conductivity was compared.", "properties": {"density": {"bar": "met", "least_change_taken_as_resolved": "12%"}, "Young's modulus": {"bar": "missed, with an error in a change of 21% (23% among films), against a bar of 11% and 64% for predicting no change", "least_change_taken_as_resolved": "26%"}, "refractive index": {"bar": "missed, with an error in a change of 4.1% among films, against a bar of 3.5% and 19% for predicting no change", "least_change_taken_as_resolved": "7%"}, "dielectric constant κ": {"bar": "missed, with an error in a change of 37% (45% among films), against a bar of 15% and 90% for predicting no change", "least_change_taken_as_resolved": "57%"}, "mean bond length": {"bar": "missed, with an error in a change of 2.7% among films, against a bar of 2% and 22% for predicting no change", "least_change_taken_as_resolved": "4%"}, "mean coordination number": {"bar": "missed, with an error in a change of 13% (15% among films), against a bar of 10% and 69% for predicting no change", "least_change_taken_as_resolved": "17%"}}}, "atoms_in_the_cell": {"Ga": 7, "In": 19, "O": 63, "Sn": 12}, "density_g_per_cm3": 6.54, "youngs_modulus_gpa": 115.493, "mean_coordination": 5.579, "mean_bond_length_angstrom": 2.097, "formation_energy_ev_per_atom": -1.82, "bulk_modulus_gpa": 121.762, "shear_modulus_gpa": 43.033, "failures": [], "structure_from_the_learned_potential": {"cubic_cell_side_angstrom": 10.924, "positions_angstrom": {"Ga": [[1.07, 8.816, 5.294], [8.013, 4.863, 8.32], [5.865, 2.002, 5.907], [5.613, 4.077, 0.848], [9.448, 0.59, 5.55], [1.921, 7.845, 8.353], [10.117, 1.016, 1.464]], "In": [[9.277, 7.726, 7.375], [5.332, 10.219, 3.633], [0.223, 3.348, 3.852], [7.741, 2.423, 10.458], [4.334, 1.046, 0.917], [2.695, 5.05, 1.017], [1.594, 10.855, 9.989], [2.774, 3.138, 6.43], [4.454, 8.959, 9.707], [10.683, 6.206, 10.365], [3.598, 10.369, 6.745], [7.233, 10.72, 8.27], [3.703, 3.813, 3.672], [0.466, 5.578, 6.516], [8.314, 4.721, 5.187], [0.468, 6.382, 3.035], [7.303, 7.264, 10.487], [1.793, 0.553, 3.621], [7.573, 2.063, 3.179]], "O": [[0.393, 1.684, 2.615], [2.158, 10.333, 5.275], [2.401, 5.173, 5.745], [7.794, 8.745, 8.347], [3.53, 3.772, 8.581], [1.899, 6.935, 1.448], [3.269, 1.391, 7.54], [4.833, 0.18, 9.862], [5.895, 7.169, 8.997], [2.765, 1.75, 10.378], [5.101, 0.372, 5.352], [6.45, 3.761, 2.506], [9.415, 4.404, 6.946], [2.312, 9.681, 8.476], [7.358, 2.78, 5.218], [6.695, 6.436, 1.442], [8.993, 0.717, 7.341], [10.0, 8.002, 2.905], [1.193, 4.612, 10.531], [6.251, 4.319, 8.542], [3.287, 7.098, 9.3], [10.742, 7.6, 5.951], [4.537, 8.5, 2.597], [10.579, 5.233, 4.634], [7.643, 6.099, 3.793], [8.706, 2.103, 1.328], [8.829, 6.267, 9.313], [10.809, 10.859, 0.175], [8.077, 0.303, 4.366], [0.436, 1.614, 8.963], [4.405, 5.854, 3.676], [5.284, 8.05, 5.034], [9.971, 5.709, 1.399], [3.928, 3.281, 1.683], [6.247, 0.543, 2.03], [4.626, 3.306, 5.498], [2.021, 7.7, 4.026], [0.382, 8.176, 10.527], [0.451, 6.703, 8.318], [7.976, 8.673, 5.765], [10.446, 10.061, 4.909], [7.706, 6.229, 6.84], [6.007, 8.905, 0.156], [8.935, 3.275, 9.056], [8.638, 8.62, 0.368], [0.967, 3.682, 7.532], [6.185, 1.566, 7.713], [5.583, 2.497, 10.679], [5.277, 9.446, 7.65], [4.778, 6.3, 6.859], [10.471, 2.118, 5.609], [2.154, 2.489, 4.519], [1.711, 4.601, 2.832], [9.033, 3.694, 3.355], [7.727, 0.349, 10.233], [1.093, 9.751, 2.393], [4.486, 5.251, 10.868], [3.589, 0.165, 2.647], [3.013, 9.677, 0.253], [9.141, 10.426, 2.116], [7.035, 8.969, 2.964], [7.442, 4.42, 0.184], [2.497, 8.055, 6.546]], "Sn": [[4.634, 1.954, 8.947], [10.449, 9.041, 1.153], [8.156, 5.018, 2.016], [2.698, 8.68, 1.974], [4.68, 5.579, 8.812], [1.679, 3.126, 9.371], [8.785, 9.221, 4.002], [7.372, 10.098, 0.952], [10.062, 2.494, 7.594], [3.536, 6.794, 5.305], [5.974, 7.136, 3.187], [6.312, 7.778, 6.909]]}}, "structure_relaxed_by_dft": {"cubic_cell_side_angstrom": 10.901, "positions_angstrom": {"Ga": [[1.06, 8.801, 5.278], [7.993, 4.844, 8.303], [5.882, 1.994, 5.905], [5.596, 4.084, 0.852], [9.427, 0.591, 5.535], [1.913, 7.834, 8.334], [10.08, 1.039, 1.447]], "In": [[9.263, 7.68, 7.401], [5.317, 10.196, 3.624], [0.239, 3.351, 3.845], [7.706, 2.426, 10.419], [4.311, 1.051, 0.923], [2.685, 5.029, 1.026], [1.577, 10.82, 9.961], [2.767, 3.119, 6.42], [4.45, 8.951, 9.676], [10.678, 6.206, 10.348], [3.602, 10.348, 6.721], [7.242, 10.687, 8.259], [3.717, 3.794, 3.671], [0.473, 5.565, 6.504], [8.316, 4.723, 5.171], [0.455, 6.373, 3.02], [7.288, 7.233, 10.468], [1.776, 0.553, 3.604], [7.555, 2.059, 3.175]], "O": [[0.393, 1.698, 2.594], [2.153, 10.321, 5.264], [2.402, 5.153, 5.735], [7.794, 8.72, 8.354], [3.52, 3.766, 8.582], [1.87, 6.918, 1.407], [3.276, 1.386, 7.529], [4.817, 0.187, 9.843], [5.9, 7.133, 8.965], [2.739, 1.741, 10.385], [5.107, 0.365, 5.349], [6.43, 3.762, 2.52], [9.405, 4.395, 6.933], [2.308, 9.671, 8.438], [7.38, 2.774, 5.217], [6.646, 6.406, 1.436], [8.973, 0.724, 7.328], [9.971, 7.989, 2.9], [1.167, 4.577, 10.536], [6.229, 4.286, 8.531], [3.289, 7.088, 9.274], [10.715, 7.588, 5.966], [4.517, 8.471, 2.585], [10.553, 5.233, 4.627], [7.635, 6.107, 3.785], [8.654, 2.113, 1.319], [8.827, 6.257, 9.283], [10.765, 10.848, 0.156], [8.04, 0.296, 4.361], [0.434, 1.6, 8.938], [4.396, 5.834, 3.66], [5.267, 8.042, 5.021], [9.947, 5.709, 1.388], [3.915, 3.257, 1.682], [6.223, 0.553, 2.031], [4.632, 3.292, 5.499], [2.008, 7.678, 4.004], [0.383, 8.195, 10.474], [0.465, 6.662, 8.317], [7.954, 8.654, 5.767], [10.425, 10.037, 4.89], [7.689, 6.207, 6.815], [5.991, 8.879, 0.155], [8.931, 3.267, 9.046], [8.615, 8.591, 0.376], [0.971, 3.676, 7.528], [6.195, 1.558, 7.712], [5.569, 2.495, 10.668], [5.277, 9.425, 7.631], [4.766, 6.279, 6.836], [10.472, 2.112, 5.595], [2.163, 2.477, 4.504], [1.714, 4.603, 2.838], [9.024, 3.69, 3.336], [7.717, 0.345, 10.218], [1.086, 9.737, 2.369], [4.462, 5.254, 10.846], [3.576, 0.153, 2.646], [3.003, 9.652, 0.236], [9.109, 10.419, 2.117], [7.013, 8.943, 2.949], [7.432, 4.429, 0.175], [2.489, 8.032, 6.523]], "Sn": [[4.64, 1.961, 8.931], [10.417, 9.039, 1.144], [8.139, 5.012, 2.011], [2.686, 8.656, 1.945], [4.663, 5.565, 8.787], [1.674, 3.108, 9.364], [8.752, 9.196, 4.0], [7.346, 10.08, 0.95], [10.051, 2.49, 7.577], [3.525, 6.777, 5.284], [5.957, 7.119, 3.18], [6.302, 7.759, 6.886]]}}, "run_times": ["melt and quench on the learned potential PET-MAD-S 1.6 (with VASP's single points, to correct its pressure), 6 runs (101 to 104 atoms): 2,776 to 4,986 s each on 16 vCPUs (AMD EPYC, Intel Xeon).", "r²SCAN+rVV10 relaxation in VASP, 6 runs (101 to 104 atoms): 1,149 to 5,311 s each on 16 vCPUs (AMD EPYC, Intel Xeon).", "r²SCAN response to a field in VASP, 4 runs (101 to 104 atoms): 1,355 to 3,453 s each on 16 vCPUs (AMD EPYC, Intel Xeon).", "r²SCAN+rVV10 force constants in VASP, 4 runs (101 to 104 atoms): 1,309 to 1,972 s each on 16 vCPUs (AMD EPYC, Intel Xeon).", "r²SCAN+rVV10 elastic constants in VASP, 6 runs (101 to 104 atoms): 2,427 to 3,700 s each on 16 vCPUs (AMD EPYC, Intel Xeon).", "HSE06 levels in VASP, 4 runs (101 to 104 atoms): 257 to 385 s each on 16 vCPUs (AMD EPYC, Intel Xeon).", "r²SCAN optical spectrum in VASP, 4 runs (101 to 104 atoms): 1,205 to 2,829 s each on 16 vCPUs (AMD EPYC, Intel Xeon)."]}